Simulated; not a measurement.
{"formula": "SrZnGe", "space_group": "P-6m2", "property": "orbital make-up of the electronic states", "method": {"name": "r²SCAN, with Löwdin's projections of the states", "program": "our DFT code", "known_error": "In our tests on 61 crystals, our DFT code and VASP agreed within 0.05 eV on a centre and 1 point on a share nine times in ten, but another choice of orbitals often changes a share by 10 to 60% of itself, and typically moves a centre by 0.1 eV, or by 0.3 for an early metal's d and 0.7 for a metal's p."}, "notes": ["Our DFT code projects the states on free atoms' orbitals, made orthogonal by Löwdin's method, and our own script averages over energy, so counts and shares are approximate.", "A shell's centre is the mean energy of the middle 80% of its filled states, over all its element's atoms, and its marks are the means around their 10% and 90% points. Its count includes its share of the bonds, so a formally empty shell has one too.", "In our tests against measurement (in arXiv:1505.05245 and arXiv:2007.11150), r²SCAN put the d states of Zn and Cd 1.6 to 3.2 eV too high.", "Energies are from the Fermi level, and states are counted down to −17 eV. A shell may have gaps between its marks, so its centre is a mean and needn't be a level. Weight in a distant band can pull a mark far out, and the centre too.", "Densities of states are of both spins, and are converged to about 5%, except beside narrow peaks and in dips. Those at the Fermi level are averaged over about 0.1 eV, so beside a steep edge they take in its tail.", "The rest of the states lies in shells that aren't named, such as most elements' outer s, or in no orbital, as between the atoms. Most metals' empty p shells aren't projected on, so their neighbours' counts and shares take in part of that weight.", "The empty d shell of Sr is projected on for the shares, and not for the counts.", "The d shell of Sr is wide enough to take in part of the neighbours' states, so its weight at the Fermi level can be too high."], "caution": "The crystal's structure or ground state is in some doubt; see the notes after the results.", "values": {"filled_shells": {"Zn 3d": {"electrons_per_atom": 10.0, "centre_eV": -7.41, "lower_mark_eV": -7.6, "upper_mark_eV": -7.1}, "Ge 4s": {"electrons_per_atom": 1.7, "centre_eV": -8.29, "lower_mark_eV": -9.5, "upper_mark_eV": -4.0}, "Ge 4p": {"electrons_per_atom": 4.2, "centre_eV": -1.96, "lower_mark_eV": -4.8, "upper_mark_eV": -0.6}}, "states_at_the_fermi_level_per_eV_per_atom": 0.34, "mean_states_per_eV_per_atom_in_ranges_from_the_fermi_level": {"−1.5 to 0 eV": 0.55, "−0.3 to 0 eV": 0.27, "0 to 0.3 eV": 0.32, "0 to 1.5 eV": 0.33}, "shares_at_the_fermi_level_percent": {"Sr 4d": 48, "Ge 4p": 28, "Zn 3d": 1, "Ge 4s": 1, "the rest": 23}, "states_at_the_fermi_level_per_eV_per_atom_of_its_element": {"Sr 4d": 0.48, "Zn 3d": 0.011, "Ge 4s": 0.006, "Ge 4p": 0.28}}, "structure": {"cell": {"a": 4.288, "c": 4.646}, "sites": [["Sr", "1a", 0, 0, 0], ["Zn", "1d", "1/3", "2/3", 0.5], ["Ge", "1f", "2/3", "1/3", 0.5]], "relaxed_in": "r²SCAN", "starting_structure": "a calculated one from the Materials Project"}, "ground_state": {"method": "r²SCAN", "program": "our DFT code", "energy_above_hull_meV_per_atom": 30, "magnetic_order": "none"}, "notes_on_the_results": {"notes": ["Within 1.5 eV of the Fermi level the density of states, per eV and atom and averaged over about 0.1 eV, is highest (0.79) at −1.25 eV. It stays above half of that from −2.43 to −0.53 eV, which reaches beyond those 1.5 eV. Within 1.5 eV of the Fermi level it is lowest (0.25) at −0.25 eV.", "The remaining notes are on the crystal's structure and ground state.", "The crystal lies 30 meV per atom above another structure of this formula, one built by analogy with a form of SrZnSi, in space group P6_3/mmc."]}, "run_times": {"this_property": ["Our DFT code, r²SCAN single point with density of states, 2 runs (3 atoms, 800 k-points, 4,536-point k-mesh for the density of states): 28 to 29 s each on 4 vCPUs (Intel Xeon).", "Of these, the runs added for the analysis of the shells (methods run: r²SCAN) used 1.9 vCPU-minutes.", "Of these, the runs added for the analysis of the Fermi level (methods run: r²SCAN) used 1.9 vCPU-minutes.", "A calculation may also rest on runs that weren't added for it."]}}